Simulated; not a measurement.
{"formula": "TlCuHgCl5", "space_group": "C2/c", "property": "Bader charges", "method": {"name": "r²SCAN+U+rVV10 (U = 3 eV on Cu), with Bader's analysis of the density", "program": "our DFT code", "known_error": "In our tests on over 100 crystals, our DFT code's and VASP's mean charges of an element differed by 0.01 e in the median, and by about 0.3 e at most, in perchlorates, where our DFT code's match a calculation with all the electrons."}, "notes": ["Sites are numbered by element in the order of the structure's list, and are given only where an element's atoms differ by 0.05 e or more.", "A Bader charge is not an oxidation state: in a salt it's usually smaller, and in an alloy it also counts how the atoms share the space.", "Our own script averages the atoms' charges, and gives any maximum of the density on a bond between two like atoms of a non-metal or metalloid to those atoms.", "The values leave out spin–orbit coupling.", "The remaining notes are on the crystal's structure and ground state.", "In our tests on five chlorides and bromides, the gap in r²SCAN with a U was up to 1.5 eV too narrow.", "r²SCAN+U+rVV10 can choose the wrong magnetic order, or give one to a crystal that really has none.", "Where Cu is beyond divalent, the gap and the moments can be false: r²SCAN with a U gave both to LaCuO₃, whose films are paramagnetic metals (Wang et al., arXiv:2504.07369, 2025)."], "structure": {"cell": {"a": 8.131, "b": 12.455, "c": 9.057, "beta": 112.53}, "sites": [["Tl", "4e", 0, 0.347, 0.25], ["Cu", "4e", 0, 0.6774, 0.25], ["Hg", "4a", 0, 0, 0], ["Cl", "4e", 0, 0.0865, 0.25], ["Cl", "8f", 0.0912, 0.2105, 0.6028], ["Cl", "8f", 0.1572, 0.4358, 0.9474]], "relaxed_in": "r²SCAN+U+rVV10 (U = 3 eV on Cu)", "starting_structure": "a calculated one from the Alexandria database"}, "values": {"mean_charges_e": {"Tl": 0.79, "Cu": 0.99, "Hg": 0.97, "Cl": -0.55}, "charges_of_unlike_sites_e": {"Cl1": -0.46, "Cl2": -0.58, "Cl3": -0.57}, "mean_basin_volumes_Å3": {"Tl": 30.4, "Cu": 13.6, "Hg": 20.3, "Cl": 29.5}}, "ground_state": {"method": "r²SCAN+U+rVV10", "program": "our DFT code", "energy_above_hull_meV_per_atom": 77, "magnetic_order": "antiferromagnetic"}, "run_times": {"this_property": ["Our DFT code, r²SCAN+U+rVV10 single point with Bader charges (16 atoms, 100 k-points, spin-polarised): 86 s on 16 vCPUs (Intel Xeon)."]}}